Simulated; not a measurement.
{"formula": "La5Co2Ag", "space_group": "I4/mcm", "property": "Bader charges", "method": {"name": "r²SCAN, with Bader's analysis of the density", "program": "our DFT code", "known_error": "In our tests on over 100 crystals, our DFT code's and VASP's mean charges of an element differed by 0.01 e in the median, and by about 0.3 e at most, in perchlorates, where our DFT code's match a calculation with all the electrons."}, "notes": ["A Bader charge is not an oxidation state: in a salt it's usually smaller, and in an alloy it also counts how the atoms share the space.", "Our own script averages the atoms' charges, and gives any maximum of the density on a bond between two like atoms of a non-metal or metalloid to those atoms.", "Electrons between the atoms, as in an electride, count as an atom's unless the density has a maximum there.", "The remaining notes are on the crystal's structure and ground state.", "r²SCAN puts the magnetic metals Cr, Fe and Co too low in energy beside many of their compounds, so one that has been made can seem unstable, most of all where that element is among its competing phases.", "r²SCAN can give a metal moments that are too large, or that the real one lacks, and can choose the wrong order."], "caution": "The crystal's structure or ground state is in some doubt; see the notes after the results.", "structure": {"cell": {"a": 7.998, "c": 13.747}, "sites": [["La", "4c", 0, 0, 0], ["La", "16l", 0.1578, 0.6578, 0.1321], ["Co", "8h", 0.3654, 0.8654, 0], ["Ag", "4a", 0, 0, 0.25]], "relaxed_in": "r²SCAN", "starting_structure": "a calculated one from the Alexandria database"}, "values": {"mean_charges_e": {"La": 0.9, "Co": -1.51, "Ag": -1.48}, "mean_basin_volumes_Å3": {"La": 27.3, "Co": 24.3, "Ag": 34.7}}, "ground_state": {"method": "r²SCAN", "program": "our DFT code", "energy_above_hull_meV_per_atom": 57, "magnetic_order": "antiferromagnetic"}, "notes_on_the_results": {"notes": ["The remaining notes are on the crystal's structure and ground state.", "In its magnetic order, a distortion strains the crystal by up to 0.7% and shifts atoms by up to 0.03 Å, which is averaged out in the structure that is given."]}, "run_times": {"this_property": ["Our DFT code, r²SCAN single point with Bader charges (32 atoms, 128 k-points, spin-polarised): 4.7 min on 16 vCPUs (AMD EPYC)."]}}